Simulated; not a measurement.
{"formula": "NdRh3C", "space_group": "Pm-3m", "property": "plasma frequency and Fermi velocity", "method": {"name": "r²SCAN", "program": "Our DFT code and BoltzTraP2 26.3.1", "known_error": "In our tests on 28 metals, its plasma frequencies missed the measured ones by 13% in the median and were mostly too high, most of all in the magnets Fe and FeSn, at 1.7 and 2.6 times the measured."}, "notes": ["BoltzTraP2 interpolated the bands from 110 irreducible k-points. The sums over the Fermi surface are at 300 K, without spin–orbit coupling. The plasma frequency is Drude's, unscreened. All electrons are taken to have one mean free path λ, which isn't calculated. Correlations that make electrons heavier are left out.", "The remaining notes are on the crystal's structure and ground state.", "Nd is calculated as trivalent, with its 4f electrons held in the core, so their moment and levels are left out. Its PAW file is pslibrary's, regenerated with an added f projector that was set by agreement with VASP."], "structure": {"cell": {"a": 4.204}, "sites": [["Nd", "1a", 0, 0, 0], ["Rh", "3c", 0, 0.5, 0.5], ["C", "1b", 0.5, 0.5, 0.5]], "relaxed_in": "r²SCAN", "starting_structure": "a calculated one from the Materials Project"}, "values": {"plasma_frequency_eV": 2.64, "rms_fermi_velocity_1e5_m_per_s": 5.47, "resistivity_times_mean_free_path_1e-16_ohm_m2": 45.0}, "ground_state": {"method": "r²SCAN", "program": "our DFT code", "energy_above_hull_meV_per_atom": 0, "magnetic_order_without_4f_moments": "none"}, "notes_on_the_results": {"notes": ["On their own k-mesh, these sums have 0.13 states per eV and atom at the Fermi level."]}, "run_times": {"this_property": ["Our DFT code, r²SCAN single point with band energies, 3 runs (5 atoms, 686 k-points): from 7 s (bands at 56 k-points) to 13 s (bands at 320 k-points) on 4 vCPUs (AMD EPYC), summing to 28 s.", "BoltzTraP2, band interpolation and Boltzmann transport, 2 runs (5 atoms, 4 bands): 6 s (56 irreducible k-points) and 6 s (110 irreducible k-points) on 4 vCPUs (Intel Xeon).", "Together these used 2.7 vCPU-minutes."]}}